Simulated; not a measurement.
{"formula": "RbLiY2O4", "space_group": "Cmcm", "property": "Bader charges", "method": {"name": "r²SCAN, with Bader's analysis of the density", "program": "our DFT code", "known_error": "In our tests on over 100 crystals, our DFT code's and VASP's mean charges of an element differed by 0.01 e in the median, and by about 0.3 e at most, in perchlorates, where our DFT code's match a calculation with all the electrons."}, "notes": ["A Bader charge is not an oxidation state: in a salt it's usually smaller, and in an alloy it also counts how the atoms share the space.", "Our own script averages the atoms' charges, and gives any maximum of the density on a bond between two like atoms of a non-metal or metalloid to those atoms.", "The remaining notes are on the crystal's structure and ground state.", "The gap in r²SCAN is typically 20 to 30% too narrow, by our tests."], "values": {"mean_charges_e": {"Rb": 0.8, "Li": 0.87, "Y": 2.16, "O": -1.5}, "mean_basin_volumes_Å3": {"Rb": 22.9, "Li": 2.8, "Y": 13.0, "O": 16.2}}, "structure": {"cell": {"a": 3.454, "b": 11.624, "c": 11.605}, "sites": [["Rb", "4c", 0, 0.0996, 0.25], ["Li", "4c", 0, 0.8186, 0.25], ["Y", "8f", 0, 0.3653, 0.0586], ["O", "4a", 0, 0, 0], ["O", "4c", 0, 0.3986, 0.25], ["O", "8f", 0, 0.2506, 0.5999]], "relaxed_in": "r²SCAN", "starting_structure": "a calculated one from the Alexandria database"}, "ground_state": {"method": "r²SCAN", "program": "our DFT code", "energy_above_hull_meV_per_atom": 0, "magnetic_order": "none"}, "run_times": {"this_property": ["Our DFT code, r²SCAN single point with Bader charges (16 atoms, 192 k-points): 31 s on 4 vCPUs (Intel Xeon)."]}}